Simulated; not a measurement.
{"formula": "Ce4N2Te3", "space_group": "Pnma", "property": "Bader charges", "method": {"name": "r²SCAN+rVV10, with Bader's analysis of the density", "program": "our DFT code", "known_error": "In our tests on over 100 crystals, our DFT code's and VASP's mean charges of an element differed by 0.01 e in the median, and by about 0.3 e at most, in perchlorates, where our DFT code's match a calculation with all the electrons."}, "notes": ["Sites are numbered by element in the order of the structure's list, and are given only where an element's atoms differ by 0.05 e or more.", "A Bader charge is not an oxidation state: in a salt it's usually smaller, and in an alloy it also counts how the atoms share the space.", "Our own script averages the atoms' charges, and gives any maximum of the density on a bond between two like atoms of a non-metal or metalloid to those atoms.", "The values leave out spin–orbit coupling.", "The remaining notes are on the crystal's structure and ground state.", "r²SCAN leaves the 4f electron of trivalent Ce at the Fermi level, which can make an insulator a metal. A partly filled 4f shell has several states in r²SCAN, and a calculation can end in one that is up to 0.1 eV per atom above the lowest.", "The ground state leaves out spin–orbit coupling, which may narrow or close its gap.", "Beside the open 4f shell of trivalent Ce, Eu or Yb, the gap in r²SCAN+rVV10 usually opens at the 4f levels, and was 4 to 8 times too narrow in our tests on five oxides.", "r²SCAN+rVV10 can choose the wrong magnetic order, or give one to a crystal that really has none."], "caution": "Some of these results are doubtful; see the notes after them.", "values": {"mean_charges_e": null}, "structure": {"cell": {"a": 7.359, "b": 11.606, "c": 11.504}, "sites": [["Ce", "4c", 0.0835, 0.25, 0.1597], ["Ce", "4c", 0.22, 0.25, 0.529], ["Ce", "8d", 0.1499, 0.0518, 0.8922], ["N", "8d", 0.057, 0.6219, 0.9662], ["Te", "4c", 0.419, 0.25, 0.7686], ["Te", "8d", 0.0726, 0.5762, 0.6364]], "relaxed_in": "r²SCAN+rVV10", "starting_structure": "a calculated one from the Materials Project"}, "ground_state": {"method": "r²SCAN+rVV10", "program": "our DFT code", "energy_above_hull_meV_per_atom": 0, "magnetic_order": "ferromagnetic", "kind_of_order_is_decided_in_this_method": false}, "notes_on_the_results": {"notes": ["A run for this analysis departs from the ground state's: a moment differs by 1.74 μB. So one of the two isn't converged, or they are in different states. For that reason its figures, which follow, don't count as the crystal's values.", "Bader charges, in e, as each element's mean: Ce +1.75, N −1.65 and Te −1.23.", "Where an element's atoms differ, their charges by site are: Ce1 +1.70, Ce2 +1.76 and Ce3 +1.78.", "The atoms' regions have mean volumes, in Å³, of: Ce 21.9, N 16.1 and Te 42.0.", "The remaining notes are on the crystal's structure and ground state.", "Learned potentials relaxed some other structures of this formula and put them higher, and DFT didn't calculate them, so one may still be lower.", "The magnetic order is undecided, since the lowest states are too close to rank with confidence."]}, "run_times": {"this_property": ["Our DFT code, r²SCAN+rVV10 single point with Bader charges, with its SCF unconverged (36 atoms, 54 k-points, spin-polarised): 8.3 min on 16 vCPUs (AMD EPYC).", "Our DFT code, r²SCAN+rVV10 single point with Bader charges (36 atoms, 54 k-points, spin-polarised): 56 min on 32 vCPUs (Intel Xeon).", "Together these used 32 vCPU-hours."]}}